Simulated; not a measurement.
{"formula": "BaLa4Mn5O15", "space_group": "C2/m", "property": "plasma frequency and Fermi velocity", "method": {"name": "r²SCAN+U (U = 1.7 eV on Mn)", "program": "The DFT code and BoltzTraP2 26.3.1", "known_error": "In our tests on 28 metals, its plasma frequencies missed the measured ones by 13% in the median and were mostly too high, most of all in the magnets Fe and FeSn, at 1.7 and 2.6 times the measured."}, "notes": ["BoltzTraP2 interpolated the bands from 4172 irreducible k-points. The sums over the Fermi surface are at 300 K, without spin–orbit coupling. The plasma frequency is Drude's, unscreened. All electrons are taken to have one mean free path λ, which isn't calculated. Correlations that make electrons heavier are left out.", "These figures depend on the U, and this method can leave a real Mott insulator metallic.", "These are the figures of the magnetic order that is given, and can change much with that order.", "The remaining notes are on the crystal's structure and ground state.", "r²SCAN+U can choose the wrong magnetic order, or give one to a crystal that really has none."], "caution": "The crystal's structure or ground state is in some doubt; see the notes after the results.", "values": {"plasma_frequency_eV": 3.1, "rms_fermi_velocity_1e5_m_per_s": 7.51, "resistivity_times_mean_free_path_1e-16_ohm_m2": 39.8, "lowest_plasma_frequency_eV": 2.91, "highest_plasma_frequency_eV": 3.19, "resistivity_times_mean_free_path_along_best_axis_1e-16_ohm_m2": 37.9, "resistivity_times_mean_free_path_along_worst_axis_1e-16_ohm_m2": 43.7, "spin_polarisation_of_current_percent": 100}, "structure": {"cell": {"a": 16.58, "b": 5.531, "c": 6.773, "beta": 105.8}, "sites": [["Ba", "2a", 0, 0, 0], ["La", "4i", 0.2008, 0, 0.7973], ["La", "4i", 0.4013, 0, 0.5934], ["Mn", "2c", 0, 0, 0.5], ["Mn", "4i", 0.2013, 0, 0.2997], ["Mn", "4i", 0.3997, 0, 0.1007], ["O", "2b", 0, 0.5, 0], ["O", "4f", 0.25, 0.25, 0.5], ["O", "4i", 0.1038, 0, 0.4088], ["O", "4i", 0.3043, 0, 0.2181], ["O", "8j", 0.0504, 0.2568, 0.6899], ["O", "8j", 0.1587, 0.2546, 0.0976]], "relaxed_in": "r²SCAN+U (U = 1.7 eV on Mn)", "starting_structure": "a calculated one from the Alexandria database"}, "ground_state": {"method": "r²SCAN+U", "program": "dft", "energy_above_hull_meV_per_atom": 11, "magnetic_order": "ferromagnetic", "kind_of_order_is_decided_in_this_method": false}, "notes_on_the_results": {"notes": ["The plasma frequency is 2.91 eV at 26° from the normal to the ab plane and 3.19 across that direction, with a root mean square of 3.10.", "The resistivity times λ is 37.9 × 10⁻¹⁶ Ω m² at 10° from [10−1], 38.3 along b and 43.7 at 29° from the normal to the ab plane, with a harmonic mean of 39.8.", "The mean plasma frequency is 3.10 eV for the majority spin and 0.00 eV for the minority spin, which add in squares. In these sums the two spins have 0.08 and 0.00 states per eV and atom. With one relaxation time, the current's spin polarisation is 100%, in favour of the majority spin.", "The remaining notes are on the crystal's structure and ground state.", "The crystal comes out as a metal with its U, which suits insulators: a U favours moments, and an order of charges or orbitals that would open a gap can be missed."]}, "run_times": {"this_property": ["r²SCAN+U single point with band energies, 22 runs (25 atoms, 324 k-points, spin-polarised): from 79 s (bands at 80 k-points) to 3.1 min (bands at 320 k-points) on 16 vCPUs, summing to 46 min.", "BoltzTraP2, band interpolation and Boltzmann transport, 4 runs (25 atoms): from 5 s (4 bands, 80 irreducible k-points) to 15 s (5 bands, 1,569 irreducible k-points) on 4 vCPUs (AMD EPYC), summing to 36 s.", "BoltzTraP2, band interpolation and Boltzmann transport (25 atoms, 5 bands, 4,172 irreducible k-points): 97 s on 32 vCPUs (AMD EPYC).", "Together these used 13 vCPU-hours."]}}